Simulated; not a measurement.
{"formula": "NiPdF6", "space_group": "Fm-3m", "property": "altermagnetism and spin splitting", "method": {"name": "r²SCAN+U (U = 2.4 eV on Ni)", "program": "dft", "known_error": "Its classing of a given order agreed with a second analysis for all 137 antiferromagnets in our tests, so it is as sure as the calculated order and structure."}, "notes": ["In the calculated order, spins are opposed in half of the Ni–Ni pairs at 5.49 Å and in all at 7.77 Å. The real crystal's pattern can be another.", "The remaining notes are on the crystal's structure and ground state.", "In our tests on five chlorides and bromides, the gap in r²SCAN with a U was up to 1.5 eV too narrow. We have tested no fluoride, whose gap may be several eV too narrow.", "r²SCAN+U can choose the wrong magnetic order, or give one to a crystal that really has none."], "caution": "The crystal's structure or ground state is in some doubt; see the notes after the results.", "values": {"is_altermagnet": false, "largest_spin_moment_within_a_sphere_μB": 1.69}, "structure": {"cell": {"a": 7.767}, "sites": [["Ni", "4a", 0, 0, 0], ["Pd", "4b", 0.5, 0.5, 0.5], ["F", "24e", 0.2537, 0, 0]], "relaxed_in": "r²SCAN+U (U = 2.4 eV on Ni)", "starting_structure": "a calculated one from the Alexandria database"}, "ground_state": {"method": "r²SCAN+U", "program": "dft", "energy_above_hull_meV_per_atom": 91, "magnetic_order": "antiferromagnetic"}, "notes_on_the_results": {"notes": ["It isn't an altermagnet, since a translation takes one spin's atoms to the other's, which makes the two spins' bands the same at every k-point. None of the orders that were searched is one.", "The remaining notes are on the crystal's structure and ground state.", "The crystal lies 91 meV per atom above another structure of this formula, one built by analogy with a form of NiPtF₆, in space group R-3."]}}